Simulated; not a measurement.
{"formula": "BaFeAl3", "space_group": "Pm-3m", "property": "magnetic ground state among collinear orders", "method": {"name": "r²SCAN", "program": "dft", "known_error": "On metals of V to Ni other than oxides and halides in our tests, it told rightly whether a magnet has a net moment or is an antiferromagnet in 82 of 96, made strong magnets' net moments 14% too large on average, and gave moments to 13 of 22 that have no magnetic order. Its competing phases and elements may have used any of our builds. Put on one zero, their energies agreed within 0.13 meV per atom in nine of ten, but about one magnetic run in fifty ended in another state."}, "notes": ["The moments are spins alone, and a site's is that within a sphere whose radius is about 0.4 of its atom's shortest bond.", "r²SCAN puts the magnetic metals Cr, Fe and Co too low in energy beside many of their compounds, so one that has been made can seem unstable, most of all where that element is among its competing phases.", "Plain r²SCAN's moments in the antiferromagnetic metals that we tested were about right where the measured ones are large, but 1 to 2 μB too high where those are about 2 μB or less. Plain r²SCAN also gives moments, small or large, to many metals that have no magnetic order."], "caution": "Some of these results are doubtful; see the notes after them.", "values": {"magnetic_order": "antiferromagnetic", "kind_of_order_is_decided_in_this_method": true, "net_moment_μB_per_formula_unit": 0.0, "site_moments_μB": {"Fe": [1.45, -1.45]}, "list_of_orders": [{"order": "the ground state's order (spins opposed in all of the Fe–Fe pairs at 4.70 Å)", "energy_meV_per_magnetic_atom": -41}, {"order": "parallel spins (0.8 μB on Fe)", "energy_meV_per_magnetic_atom": 0}, {"order": "spins opposed in 2/3 of the Fe–Fe pairs at 4.70 Å (1.0 μB on Fe)", "energy_meV_per_magnetic_atom": 6.7}, {"order": "spins opposed in 1/3 of the Fe–Fe pairs at 4.70 Å (0.5 μB on Fe)", "energy_meV_per_magnetic_atom": 18.3}]}, "structure": {"cell": {"a": 4.727}, "sites": [["Ba", "1a", 0, 0, 0], ["Fe", "1b", 0.5, 0.5, 0.5], ["Al", "3c", 0, 0.5, 0.5]], "relaxed_in": "r²SCAN", "starting_structure": "a calculated one from the Alexandria database"}, "ground_state": {"method": "r²SCAN", "program": "dft", "energy_above_hull_meV_per_atom": 108}, "notes_on_the_results": {"notes": ["By their coarse meshes of k-points, the list's energies can be several meV off.", "Spins are opposed in all of the Fe–Fe pairs at 4.73 Å and in none at 6.68 Å. The spins form alternating (111) layers, 2.7 Å apart.", "This is the lowest state found from ten collinear starts. The list's distances and energies, per Fe, are from rougher runs with fewer k-points, on the structure relaxed from parallel spins. With the two compared states relaxed and with the full k-points, this state lies 43 meV per Fe below parallel spins. The list leaves out the state without moments, which lies at +23."]}}